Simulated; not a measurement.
{"formula": "CsK2CrF6", "space_group": "P2_1/c", "property": "band gap", "method": {"name": "HSE06, without phonons or spin–orbit coupling", "program": "dft", "known_error": "In our tests on 44 magnetic insulators of 3d metals, HSE06 missed the measured gap, mostly an edge of absorption, by 0.7 eV on average, and was usually too wide."}, "notes": ["The least direct gap is taken within one spin.", "Excitations within a partly filled d shell can absorb light far below this gap.", "Coordinates of k are in the reciprocal axes of the conventional cell.", "The remaining notes are on the crystal's structure and ground state.", "r²SCAN+U can choose the wrong magnetic order, or give one to a crystal that really has none."], "caution": "The crystal's structure or ground state is in some doubt; see the notes after the results.", "structure": {"cell": {"a": 6.171, "b": 6.755, "c": 10.556, "beta": 124.49}, "sites": [["Cs", "2a", 0, 0, 0], ["K", "4e", 0.2199, 0.025, 0.7277], ["Cr", "2d", 0.5, 0, 0.5], ["F", "4e", 0.2213, 0.1483, 0.4841], ["F", "4e", 0.2462, 0.7041, 0.8761], ["F", "4e", 0.4376, 0.1271, 0.3188]], "relaxed_in": "r²SCAN+U (U = 1 eV on Cr)", "starting_structure": "a calculated one from the Alexandria database"}, "values": {"band_gap_eV": 5.99, "gap_type": "indirect, but nearly direct", "valence_top_at": "zone-boundary point k = (0.5, 0, 0)", "conduction_bottom_at": "Γ", "least_direct_gap_eV": 6.01, "least_direct_gap_at": "Γ", "sizes_of_the_largest_moments_within_atomic_spheres_μB": {"Cr": 2.44}}, "ground_state": {"method": "r²SCAN+U", "program": "dft", "energy_above_hull_meV_per_atom": 48, "band_gap_eV": 4.23, "magnetic_order": "ferromagnetic", "kind_of_order_is_decided_in_this_method": false}, "notes_on_the_results": {"notes": ["Both edges belong to the majority spin.", "The remaining notes are on the crystal's structure and ground state.", "The magnetic order is undecided, since the lowest states are too close to rank with confidence."]}, "run_times": {"this_property": ["HSE06 single point with band energies (20 atoms, 18 k-points, bands at 8 k-points, spin-polarised): 19 s on 16 vCPUs (AMD EPYC)."]}}